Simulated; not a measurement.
{"formula": "Ta3N5", "space_group": "Cmcm", "property": "the electronic and static permittivities, Born charges and optical vibrations at Γ", "method": {"name": "the dielectric response, starting from the crystal as relaxed in PBEsol", "program": "our DFT code", "run_in": "PBEsol", "as_run": ["Our DFT code calculated the response to a field and the vibrations at Γ by perturbation theory in PBEsol, for the relaxed crystal. The k-mesh may be coarse for the vibrations. It wasn't refined further, since a small error in their forces would change the static permittivity by under 4%."], "by_quantity": ["birefringence: PBEsol, of the electrons alone, at long wavelengths; in size", "refractive index: PBEsol, of the electrons alone, at long wavelengths"], "in_general": "Perturbation theory gives the electronic permittivity and, except in most magnets, the Born charges. Where it can't take the ground state's functional, another stands in. Harmonic vibrations give the ions' part. Against measurements, r²SCAN's electronic permittivity was typically 5% off (HSE06's 2%), at worst 31% high or 66% low, and the top frequency 3%. Across 120 crystals, r²SCAN's static permittivity was typically 4% off below 20, and 21% above. Our DFT code gives the electrons' response and force constants. A repeat uses VASP. Our own scripts take slopes where runs give only forces or Berry phases, impose symmetry and sum rules, find the modes, and apply Gonze and Lee's formulas.", "caveats": ["In our tests r²SCAN's ε∞ was 7% above measurement in GaAs, but 29% in Cu₂O, whose band edge has d states."]}, "caution": "Some of these results are doubtful; see the notes after them.", "values": {"electronic_permittivity": 10.86, "static_permittivity": 43.2, "refractive_index": 3.295, "birefringence": 0.101, "lowest_optical_vibration_at_Γ_in_cm⁻¹": 84, "highest_vibration_at_Γ_without_the_longitudinal_shift_in_cm⁻¹": 884, "highest_vibration_at_Γ_with_the_longitudinal_shift_in_cm⁻¹": 934}, "structure": {"cell": {"a": 3.878, "b": 10.215, "c": 10.237}, "sites": [["Ta", "4c", 0, 0.1988, 0.25], ["Ta", "8f", 0, 0.1337, 0.5593], ["N", "4c", 0, 0.7642, 0.25], ["N", "8f", 0, 0.047, 0.1199], ["N", "8f", 0, 0.3087, 0.0733]], "relaxed_in": "PBEsol", "starting_structure": "a measured one from the Crystallography Open Database"}, "notes_on_the_results": {"notes": ["Our DFT code calculated the response to a field and the vibrations at Γ by perturbation theory in PBEsol, for the relaxed crystal. The k-mesh may be coarse for the vibrations. It wasn't refined further, since a small error in their forces would change the static permittivity by under 4%.", "Electronic permittivity ε∞, with the ions held: 11.17 along a, 10.90 along b and 10.50 along c, with a mean of 10.86. Well below the gap and above the vibrations, the mean gives a refractive index of 3.295, and the birefringence is 0.101. In PBEsol, whose gaps are usually too narrow, the least direct gap is only 1.41 eV, so the index and the figures that follow from it may be too large. In our tests r²SCAN's ε∞ was 7% above measurement in GaAs, but 29% in Cu₂O, whose band edge has d states.", "Born charges in e, as means over directions: Ta1 +7.54 (principal values +6.61, +7.21 and +8.80), Ta2 +6.92 (principal values +5.55, +7.27 and +7.94), N1 −4.41 (principal values −6.44, −4.13 and −2.65), N2 −4.06 (principal values −6.86, −4.25 and −1.06), N3 −4.43 (principal values −6.60, −3.61 and −3.08).", "Static permittivity, with the ions free and the cell held: 35.9 along a, 38.9 along b and 54.7 along c, with a mean of 43.2. Of the 32.3 that the ions add to the mean, 6.93 comes from the vibration at 469 cm⁻¹ (kinetic energy 94% N), 6.72 from that at 324 cm⁻¹ (91% N) and 6.42 from that at 277 cm⁻¹ (88% N and 12% Ta). The lowest vibration that adds 0.1 or more is at 89 cm⁻¹ (93% Ta), and adds 2.78. The polar vibrations' mean frequency, weighted by what each adds and taken over inverse squares, is 225 cm⁻¹.", "Optical vibrations at Γ, without the longitudinal shift, run from 84 to 884 cm⁻¹, and number 45. The lowest one's kinetic energy is 93% Ta, and the highest one's 100% N. With the field that a long polar wave brings, the highest frequency in any direction is 934 cm⁻¹."], "on_the_method": {"caveats": ["In PBEsol, whose gaps are usually too narrow, the least direct gap is only 1.41 eV, so the index and the figures that follow from it may be too large."]}}, "run_times": {"this_calculation": ["Our DFT code, PBEsol DFPT Γ-point phonons, permittivity and Born charges with their ground state (16 atoms, 108 k-points, 108-point k-mesh for the density and further k-points of its own for the field's response): 44 s on 16 vCPUs (AMD EPYC)."]}}